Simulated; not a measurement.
{"step": "H2O* + O* → 2 OH*", "face": "γ-TiAl(110)", "about": "Part of a network of reactions for the thermal atomic layer deposition of TiAl on itself. The slab was cut from the crystal at rev-vdW-DF2's lattice (a = 2.808, c = 4.064 Å), and is 8.4 Å thick, with its lowest 57% of atoms held and Al outermost. Its indices are those of the usual four-atom cell, whose a is √2 times that one. In rev-vdW-DF2 it had the lowest surface energy, by only 1 to 3%, of 8 endings of 5 low-index faces that aren't polar, each in its smallest cell, at chemical potentials midway between those of the film's equilibria with its two neighbouring solids. In rev-vdW-DF2's tests of this slab with Cl, CO and an adatom, a finer k-mesh than the energies' moved an energy of adsorption by up to 0.02 eV (1.3%), a wider cell (where the site was the same) by 0.02 eV (1.4%), and more held layers by 0.09 eV (6.0%), where the percentages are of those energies' mean size. The film is taken to be this form of the crystal, though it may grow in another, or be amorphous. The clean slab has no moment in rev-vdW-DF2, but r²SCAN+rVV10 has a magnetic state that is 5 meV an atom lower, which isn't used.", "method": "Plane-wave PAW DFT in our DFT code. rev-vdW-DF2 made the structures and vibrations, from starts that learned potentials proposed, and r²SCAN+rVV10, optB88-vdW and RPBE are single points on those structures. optB88-vdW is close kin to rev-vdW-DF2, so their agreement shows little, and RPBE has no dispersion, so it binds large fragments too weakly. A star marks what is adsorbed. Each fragment is alone in its cell on a clean face, where a film that grows is crowded and rough. Energies are electronic, with no zero-point energy unless they say so. The slab is Al48Ti36, with its lowest 48 atoms held, in a cell of 1.37 nm² by 25 Å, with a dipole correction. Its k-mesh is 2×2 shifted for structures and 3×3 for energies, which are extrapolated from a Gaussian smearing of 0.2 eV. Each energy had a search for lower electronic states. rev-vdW-DF2's also tested for a magnet, and the other methods have spin only where it found one. Wavenumbers are with the slab held still, so by the reduced mass the stretch of a bond to one of its atoms is too low, by up to about half where that atom is much the lighter. Reactants and products are each at their lowest found, and apart, from runs that aren't among those timed here. Atoms count as bonded within 1.22 times the sum of their covalent radii plus 0.1 Å, and hollows of different stacking aren't told apart.", "search": "The learned potential PET-MAD began 18 scans and 40 guesses with the bonds half made, and refined the lowest, which it also tried at 24 other places. Another learned potential climbed from 32 copies of the lowest tops. DFT tried 1 of the lowest paths, and a lower one may exist. Moves between sites and conformers are taken to be faster than the step. One calculator jumped between all these structures, which is the likely cause of any warning on its trajectory's energy.", "known_errors": ["Against 15 barriers of small molecules on Ru, Rh, Ir and NiAl, derived from measurements (three are those of functionals that match molecular beams, one of them RPBE), the mean absolute error was 0.41 eV (46% of the mean size) in rev-vdW-DF2, 0.50 (55%) in r²SCAN+rVV10, 0.35 (39%) in optB88-vdW and 0.16 (18%) in RPBE. On average rev-vdW-DF2 put the 7 from the gas 0.56 eV (77%) too low, the 5 splittings on the surface 0.29 eV (31%) too low and the 3 recombinations 0.28 eV (22%) too high. In rev-vdW-DF2, 29 differences between them of over 0.2 eV (0.87 on average) were 58% off, and 86% had the right sign. So rev-vdW-DF2 missed our pass mark (0.2 eV and 25%, with differences under 50% off and 85% right in sign). RPBE met it. Trends between faces are barely tested. No measured case had a halogen, a precursor or a large ligand, or was on Mo or a silicide.", "A random 162 steps were searched again on PET-MAD alone, about three times as hard and from another seed. In rev-vdW-DF2 its top was over 0.1 eV lower (about 14% of a typical barrier) in 24, and that much higher in 11. Only 10 of the lower ones were converged saddles that lead to the products, and those were at most 0.5 eV lower.", "As a test of the program alone, VASP made r²SCAN+rVV10 single points on the same structures for 1099 steps of smaller fragments without spin. Its barriers differed from our DFT code's by a mean 0.004 eV (0.6% of their mean size), and by at most 0.03."], "outcome": "The top is a saddle that was converged on DFT's forces, with a negative curvature along its mode. DFT relaxations from its two sides gave the structures before and after it. Those could stop at 0.05 eV/Å, so either may be a shelf and no true minimum.", "top_above_the_reactants_eV": {"rev-vdW-DF2": -0.07, "r²SCAN+rVV10": -0.06, "optB88-vdW": -0.07, "RPBE": 0.02, "range": "0.09 eV, of values near zero (0.01 eV without RPBE)"}, "reaction_energy_eV": {"rev-vdW-DF2": 0.07, "r²SCAN+rVV10": 0.08, "optB88-vdW": 0.08, "RPBE": 0.01, "range": "0.07 eV, of values near zero (0.01 eV without RPBE)", "signs": "too near zero to tell"}, "rates": {"about": "By transition-state theory, at kT/h over the highest in free energy of the top and the two sides, with no tunnelling, diffusion or count of equivalent paths. Where two fragments meet, a constant is per site, and is to be multiplied by both coverages. The adsorbate's atoms vibrate harmonically on a rigid slab, with imaginary modes and those under 50 cm⁻¹ raised to that, which understates the entropy of what is loosely bound.", "°C": [200, 300, 400], "forward": {"rev-vdW-DF2_zero_point_change_to_the_top_eV": -0.06, "rev-vdW-DF2_prefactor_over_the_top_at_300_°C_per_s": "1.6e+11", "log10_rate_constant_per_s": {"rev-vdW-DF2": [11.1, 11.2, 11.4], "r²SCAN+rVV10": [11.1, 11.2, 11.4], "optB88-vdW": [11.1, 11.2, 11.4], "RPBE": [11.7, 11.6, 11.5], "range": [0.6, 0.4, 0.1], "range_without_RPBE": [0.0, 0.0, 0.0]}}, "backward": {"rev-vdW-DF2_zero_point_change_to_the_top_eV": -0.07, "rev-vdW-DF2_prefactor_over_the_top_at_300_°C_per_s": "2.0e+12", "log10_rate_constant_per_s": {"rev-vdW-DF2": [13.0, 13.1, 13.1], "r²SCAN+rVV10": [13.0, 13.1, 13.1], "optB88-vdW": [13.0, 13.1, 13.1], "RPBE": [13.0, 12.8, 12.7], "range": [0.0, 0.3, 0.4], "range_without_RPBE": [0.0, 0.0, 0.0]}}}, "in_rev-vdW-DF2": {"apart": {"H2O*": "O to 1 Al", "O*": "O to 2 Al and 2 Ti", "OH*": "O to 2 Al"}, "along_the_path": {"before": {"eV_against_the_top_on_the_structures_mesh": -0.01, "parting_O1–H3_Å": 1.06, "forming_H3–O4_Å": 1.48, "bonded": "O to 1 Al; O to 1 Al and 2 Ti"}, "top": {"eV_against_the_top_on_the_structures_mesh": 0.0, "parting_O1–H3_Å": 1.15, "forming_H3–O4_Å": 1.29, "bonded": "O to 1 Al; O to 1 Al and 2 Ti"}, "after": {"eV_against_the_top_on_the_structures_mesh": -0.08, "parting_O1–H3_Å": 1.56, "forming_H3–O4_Å": 1.03, "bonded": "O to 1 Al; O to 1 Al and 2 Ti"}}, "at_the_top": {"bonds_to_the_slab_Å": {"O1–Al(s)": [1.9], "O4–Al(s)": [1.86], "O4–Ti(s)": [2.07, 2.08]}, "own_bonds_Å": {"O1–H2": 0.98, "O1–H3": 1.15}, "bader_charge_e": -1.65, "bader_charges_e": {"O1": -1.33, "H2": 0.56, "H3": 0.62, "O4": -1.5}, "work_function_eV": {"clean": 4.29, "with_it": 4.0}, "d_band_centre_of_the_bonded_atoms_when_clean_eV": 1.13, "largest_move_of_a_slab_atom_Å": 0.64, "wavenumbers_cm-1": "357i 138 265 289 374 488 522 730 856 1312 1589 3628", "structure_Å": "O1 0.00 0.00 1.86; H2 0.00 -0.82 2.40; H3 0.96 -0.01 1.23; O4 1.75 -0.02 0.20; Al(s) -1.15 -0.01 0.36; Ti(s) 1.41 -1.42 -1.29; Ti(s) 1.39 1.36 -1.29; Al(s) 3.61 -0.03 0.14"}}, "notes": ["In rev-vdW-DF2, r²SCAN+rVV10, optB88-vdW the top lies below the reactants or the products, so the barrier is only the rise to the higher of those."], "run_times": ["a search for a fragment's poses with the learned potential PET-MAD (87 atoms): 111 s on 16 vCPUs (AMD EPYC).", "a search for a step's saddles with the learned potential PET-MAD (88 atoms): 688 s on 16 vCPUs (AMD EPYC).", "rev-vdW-DF2 search for a saddle and its ends in our DFT code, with the learned potential PET-MAD choosing the steps (88 atoms): 248 s on 16 vCPUs (AMD EPYC).", "rev-vdW-DF2 relaxation of a slab in our DFT code (84 atoms): 24 s on 16 vCPUs (AMD EPYC).", "rev-vdW-DF2 single point on a slab in our DFT code, with a search for lower electronic states, 3 runs (84 to 88 atoms): 22 to 260 s each on 16 vCPUs (AMD EPYC).", "r²SCAN+rVV10 single point on a slab in our DFT code, with a search for lower electronic states, 2 runs (84 to 88 atoms): 85 to 133 s each on 16 vCPUs (AMD EPYC).", "optB88-vdW single point on a slab in our DFT code, with a search for lower electronic states, 2 runs (84 to 88 atoms): 35 to 171 s each on 16 vCPUs (AMD EPYC, Intel Xeon).", "RPBE single point on a slab in our DFT code, with a search for lower electronic states, 2 runs (84 to 88 atoms): 26 to 142 s each on 16 vCPUs (AMD EPYC, Intel Xeon).", "searches for saddles and their ends with a learned potential, and not DFT (88 atoms): 22 s on one shared H100.", "rev-vdW-DF2 force constants of an adsorbate by finite differences in our DFT code (88 atoms): 415 s on 16 vCPUs (Intel Xeon)."]}